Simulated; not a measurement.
{"formula": "ZnSb2Te", "space_group": "R3m", "property": "second-order optical susceptibility", "method": {"name": "r²SCAN perturbation theory to third order, for the electrons at low frequency with the ions held, on the structure from r²SCAN+rVV10", "program": "The DFT code, with our own scripts for the figures over directions", "known_error": "The error of these figures isn't known, since our tests against measurement counted no such run."}, "notes": ["The response has local fields but no excitons, and keeps r²SCAN's own gap, which is about 0.9 eV on its k-mesh, though a mesh can miss the band edges.", "The remaining notes are on the crystal's structure and ground state.", "Without spin–orbit coupling, a narrow gap in r²SCAN+rVV10 of a compound of Sb, Te, Hg or Tl can be too wide as well as too narrow."], "caution": "Some of these results are doubtful; see the notes after them.", "values": {"powder_d_pm_per_V": null, "largest_d_with_pump_and_harmonic_polarised_alike_pm_per_V": null}, "structure": {"cell": {"a": 4.241, "c": 23.973}, "sites": [["Zn", "3a", 0, 0, 0], ["Sb", "3a", 0, 0, 0.1126], ["Sb", "3a", 0, 0, 0.8432], ["Te", "3a", 0, 0, 0.6296]], "relaxed_in": "r²SCAN+rVV10", "starting_structure": "a calculated one from the Alexandria database"}, "ground_state": {"method": "r²SCAN+rVV10", "program": "dft", "energy_above_hull_meV_per_atom": 89, "magnetic_order": "none"}, "notes_on_the_results": {"notes": ["This run failed a check, so its figures are only in these notes, as calculated, and aren't given as values. In r²SCAN+rVV10 the gap is only 0.08 eV, under our limit of 0.3 eV, below which a response of third order may be far off. In r²SCAN+rVV10 the least direct gap is only 0.39 eV, under our limit of 0.7 eV, below which a response of third order depends strongly on the gap, and may not be converged.", "d = χ⁽²⁾/2 in pm/V, with x along a and z along c: d₃₁ = +1306, d₃₃ = +1026, d₂₂ = −973, and symmetry gives the rest.", "Kurtz and Perry's root mean square over orientations, as for a powder, is 1617 pm/V. With the pump and its harmonic polarised alike, d reaches 2241 pm/V, at θ = 57° from z and φ = 30° from x.", "The electrons' refractive index at low frequency is 3.893 for light polarised across c and 3.986 along it. Miller's ratio, the powder's d over the cube of the mean susceptibility of 14.4, is 0.542 pm/V. The run bounds its own numerical error at 0.82 pm/V in an entry of d.", "Spin–orbit coupling, which this response leaves out, closes the crystal's calculated gap, and if it closes the real one these values don't hold."]}, "run_times": {"this_property": ["r²SCAN DFPT Raman tensors and χ⁽²⁾ with their ground state (4 atoms, 81 k-points, 1,372-point k-mesh for the density and further k-points of its own for the field's response): 9.1 min on 16 vCPUs (Intel Xeon)."]}}